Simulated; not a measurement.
{"formula": "CaTa4O11", "space_group": "P6_322", "property": "relaxed structure and ground state", "method": {"name": "rVV10", "program": "VASP 6.6.1", "in_general": "The crystal is relaxed with density functional theory in VASP, a plane-wave PAW code, using rVV10, a nonlocal van der Waals functional, with spin. DFT starts from a learned potential's guess (PET-MAD or PET-OMat) where that lies near the starting structure, and from the starting structure too where the guess goes far. A few collinear magnetic orders are tried wherever a moment survives, and the relaxation keeps the starting symmetry unless such an order lowers it. All this is at 0 K, for perfectly ordered crystals, without zero-point energy, spin–orbit coupling or a Hubbard U. VASP gives the energies, forces and stresses, and our own optimiser moves the atoms and the cell, with the stress corrected for the finite cutoff."}, "structure": {"cell": {"a": 6.299, "c": 12.415}, "sites": [["Ca", "2c", "1/3", "2/3", 0.25], ["Ta", "2d", "1/3", "2/3", 0.75], ["Ta", "6g", 0.6424, 0, 0], ["O", "4f", "1/3", "2/3", 0.0341], ["O", "6g", 0.2455, 0, 0], ["O", "12i", 0.0536, 0.4317, 0.6563]], "relaxed_in": "rVV10", "starting_structure": "a measured one from the Crystallography Open Database", "before_relaxation": {"space_group": "P6_322", "cell": {"a": 6.217, "c": 12.271}, "sites": [["Ca", "2c", "1/3", "2/3", 0.25], ["Ta", "2d", "1/3", "2/3", 0.75], ["Ta", "6g", 0.6411, 0, 0], ["O", "4f", "1/3", "2/3", 0.038], ["O", "6g", 0.25, 0, 0], ["O", "12i", 0.059, 0.43, 0.656]]}}, "values": {"volume_Å3_per_atom": 13.33, "density_g_per_cm3": 7.32, "formation_energy_eV_per_atom": -3.138, "band_gap_eV": 3.57, "least_direct_gap_eV": 3.62, "magnetic_order": "none"}, "measured": ["Measured at an unlisted temperature: a = 6.217 Å and c = 12.271 Å (Isobe et al., Acta Crystallographica B 31, 908, 1975; COD 2106525). The relaxed volume is 3.9% larger. In the measured cell, the relaxed fractional coordinates put every atom within 0.05 Å of its measured place."], "notes_on_the_results": {"notes": ["Relaxed CaTa₄O₁₁: space group P6_322, 32 atoms in the primitive cell, 13.33 Å³ per atom, 7.32 g/cm³", "Neighbours: Ca has 8 O (6 at 2.48 and 2 at 2.68 Å). Ta1 has 6 O at 2.01 Å [TaO₆ octahedron, angles 81 to 101°]. Ta2 has 7 O (6 at 1.99 to 2.07 and 1 at 2.50 Å) [TaO₇ pentagonal bipyramid]. O1 has 3 Ta at 2.07 Å and 1 Ca at 2.68 Å. O2 has 3 Ta (2 at 2.00 and 1 at 2.50 Å, the nearest two 156° apart). O3 has 2 Ta at 1.99 and 2.01 Å (136° apart) and 1 Ca at 2.48 Å. The shortest Ta–Ta distance is 3.51 Å and Ca–Ta 3.64 Å.", "Formation energy: −3.138 eV per atom, from fcc Ca (space group Fm-3m), bcc Ta (space group Im-3m) and O₂ molecules.", "Magnetism: no moments survive from a start with parallel spins.", "Band gap (rVV10): 3.57 eV, indirect, from A to a point near k = (0.25, 0.25, 0.22). The least direct gap is 3.62 eV, at a point near k = (0, 0, 0.25). Here k is in the reciprocal axes of the conventional cell."]}, "run_times": {"this_calculation": ["The learned potential PET-MAD, first guess at the structure, which DFT may not use (32 atoms): 18 s on 4 vCPUs (AMD EPYC).", "VASP, rVV10 single point, 2 runs (32 atoms): 1.8 min (18 k-points, spin-polarised, light settings) and 2.4 min (75 k-points) on 32 vCPUs.", "The learned potential PET-OMat, finite-difference Hessian to precondition DFT's relaxation (32 atoms): 10 s on 4 vCPUs (Intel Xeon).", "VASP, rVV10 relaxation (32 atoms, 18 k-points, 4 steps): 5.8 min on 32 vCPUs (Intel Xeon).", "VASP, rVV10 single point with band energies, 3 runs (32 atoms, 32 k-points): from 2.7 min (bands at 12 k-points) to 8.4 min (bands at 97 k-points) on 32 vCPUs (Intel Xeon), summing to 16 min.", "Together these used 14 vCPU-hours."]}}